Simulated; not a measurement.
{"formula": "ScNb3Fe8", "space_group": "R3m", "property": "Bader charges", "method": {"name": "r²SCAN, with Bader's analysis of the density", "program": "our DFT code", "known_error": "In our tests on over 100 crystals, our DFT code's and VASP's mean charges of an element differed by 0.01 e in the median, and by about 0.3 e at most, in perchlorates, where our DFT code's match a calculation with all the electrons."}, "notes": ["Sites are numbered by element in the order of the structure's list, and are given only where an element's atoms differ by 0.05 e or more.", "A Bader charge is not an oxidation state: in a salt it's usually smaller, and in an alloy it also counts how the atoms share the space.", "Our own script averages the atoms' charges, and gives any maximum of the density on a bond between two like atoms of a non-metal or metalloid to those atoms.", "Electrons between the atoms, as in an electride, count as an atom's unless the density has a maximum there.", "The remaining notes are on the crystal's structure and ground state.", "r²SCAN puts the magnetic metals Cr, Fe and Co too low in energy beside many of their compounds, so one that has been made can seem unstable, most of all where that element is among its competing phases.", "r²SCAN can give a metal moments that are too large, or that the real one lacks, and can choose the wrong order."], "structure": {"cell": {"a": 4.896, "c": 24.045}, "sites": [["Sc", "3a", 0, 0, 0], ["Nb", "3a", 0, 0, 0.126], ["Nb", "3a", 0, 0, 0.4989], ["Nb", "3a", 0, 0, 0.6233], ["Fe", "3a", 0, 0, 0.3122], ["Fe", "3a", 0, 0, 0.8123], ["Fe", "9b", 0.1664, 0.8336, 0.3957], ["Fe", "9b", 0.1667, 0.8333, 0.8953]], "relaxed_in": "r²SCAN", "starting_structure": "a calculated one from the Alexandria database"}, "values": {"mean_charges_e": {"Sc": 1.49, "Nb": 0.78, "Fe": -0.48}, "charges_of_unlike_sites_e": {"Fe1": -0.57, "Fe2": -0.38, "Fe3": -0.5, "Fe4": -0.46}, "mean_basin_volumes_Å3": {"Sc": 10.2, "Nb": 15.6, "Fe": 13.7}}, "ground_state": {"method": "r²SCAN", "program": "our DFT code", "energy_above_hull_meV_per_atom": 8, "magnetic_order": "ferrimagnetic"}, "run_times": {"this_property": ["Our DFT code, r²SCAN single point with Bader charges (12 atoms, 578 k-points, spin-polarised): 65 s on 16 vCPUs (Intel Xeon)."]}}